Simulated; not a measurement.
{"series": "Guests in place of Si at the Σ3 (111)[1-10] symmetric tilt boundary of NiSi2 (fluorite)", "what_changes": "the guest", "about": "These values are gathered from the members' own records, and the series may have further members that aren't given here. A pair of members is compared in the methods that have both. The methods disagree on it if two put it in opposite orders, each by more than any stated margin, and it's otherwise too close to tell if one is within that margin. Signs are counted likewise. A percentage is null where the mean size is within the margin. Agreement between methods doesn't show that they're right.", "quantities": [{"quantity": "segregation energy, in eV: the guest's lowest form at the boundary less its lowest in the bulk, so negative where it's bound", "methods_and_checks": ["r²SCAN relaxations, from a learned potential's search, with the other methods as single points on those structures, scaled to their own lattices. They're at 0 K, with one guest in a small periodic cell. A guest is kept to its named sort of site, in the bulk too, though it may prefer another. In our tests on 6 cases in conducting compounds, twice the area moved the lowest segregation energy by 0.03 eV on average (3% of the mean size, and at most 0.05 eV), and the change in the work of separation by 0.02 eV on average (2% of the mean size, and at most 0.03 eV). Harder searches on other potentials found a form over 0.05 eV lower, in the bulk or at the boundary, in 1 of 20 random cases, and on the faces in 1 of 20. The wider cells were of NiAl, RuAl and TiN, the searches were in those, ZrN and TaN, and neither had a silicide or an antisite. Too few measurements could be compared to pass or fail our segregation energies in conducting compounds. Against the only one, a loosely measured free energy in NiAl, r²SCAN bound the guest too strongly, by 438% of the measured size."], "members": [{"member": "B in place of Si", "r²SCAN": 0.04, "PBEsol": 0.06, "RPBE": -0.09}, {"member": "C in place of Si", "r²SCAN": -0.05, "PBEsol": -0.35, "RPBE": -0.18}, {"member": "Al in place of Si", "r²SCAN": 0.57, "PBEsol": 0.47, "RPBE": 0.38}, {"member": "P in place of Si", "r²SCAN": -0.95, "PBEsol": -0.79, "RPBE": -0.74}, {"member": "S in place of Si", "r²SCAN": -1.68, "PBEsol": -1.4, "RPBE": -1.42}, {"member": "Cl in place of Si", "r²SCAN": -2.11, "PBEsol": -1.8, "RPBE": -1.95}, {"member": "Ni in place of Si", "r²SCAN": 1.56, "PBEsol": 1.29, "RPBE": 1.01}, {"member": "Cu in place of Si", "r²SCAN": 1.57, "PBEsol": 1.3, "RPBE": 1.08}, {"member": "As in place of Si", "r²SCAN": -1.09, "PBEsol": -0.93, "RPBE": -0.86}, {"member": "Sb in place of Si", "r²SCAN": -1.89, "PBEsol": -1.72, "RPBE": -1.54}], "agreement": {"margin": 0.05, "all methods": {"on_each_member's_sign": {"agree": 8, "disagree": 1, "too_close_to_tell": 1}, "on_each_pair's_order": {"agree": 44, "disagree": 0, "too_close_to_tell": 1}}, "PBEsol against r²SCAN": {"on_each_member's_sign": {"agree": 8, "disagree": 0, "too_close_to_tell": 2}, "on_each_pair's_order": {"agree": 44, "disagree": 0, "too_close_to_tell": 1}, "mean_difference": 0.016, "mean_absolute_difference_as_percent_of_the_mean_size": 17.7, "mean_absolute_difference_in_changes_between_members_as_percent_of_their_mean_size": 17.1}, "RPBE against r²SCAN": {"on_each_member's_sign": {"agree": 8, "disagree": 0, "too_close_to_tell": 2}, "on_each_pair's_order": {"agree": 44, "disagree": 0, "too_close_to_tell": 1}, "mean_difference": -0.028, "mean_absolute_difference_as_percent_of_the_mean_size": 23.5, "mean_absolute_difference_in_changes_between_members_as_percent_of_their_mean_size": 23.0}}}, {"quantity": "change in the ideal work of separation, in eV for each guest, when the boundary is parted into two free faces, with the guest in its lowest form on or just under either face", "methods_and_checks": ["r²SCAN relaxations, from a learned potential's search, with the other methods as single points on those structures, scaled to their own lattices. They're at 0 K, with one guest in a small periodic cell. A guest is kept to its named sort of site, in the bulk too, though it may prefer another. In our tests on 6 cases in conducting compounds, twice the area moved the lowest segregation energy by 0.03 eV on average (3% of the mean size, and at most 0.05 eV), and the change in the work of separation by 0.02 eV on average (2% of the mean size, and at most 0.03 eV). Harder searches on other potentials found a form over 0.05 eV lower, in the bulk or at the boundary, in 1 of 20 random cases, and on the faces in 1 of 20. The wider cells were of NiAl, RuAl and TiN, the searches were in those, ZrN and TaN, and neither had a silicide or an antisite. Too few measurements could be compared to pass or fail our changes to cohesion in conducting compounds. r²SCAN had the right sign for 0 of 2 guests that mechanical tests find to strengthen NiAl's boundaries, or for 2 of 2 with the guest left where the cut finds it. No other compound was checked."], "members": [{"member": "B in place of Si", "r²SCAN": -0.32, "PBEsol": -0.35, "RPBE": -0.24}, {"member": "C in place of Si", "r²SCAN": -0.71, "PBEsol": -0.49, "RPBE": -0.7}, {"member": "Al in place of Si", "r²SCAN": -0.58, "PBEsol": -0.49, "RPBE": -0.43}, {"member": "S in place of Si", "r²SCAN": -0.44, "PBEsol": -0.23, "RPBE": -0.46}, {"member": "Cl in place of Si", "r²SCAN": -1.97, "PBEsol": -1.68, "RPBE": -1.86}, {"member": "Ni in place of Si", "r²SCAN": -1.31, "PBEsol": -1.13, "RPBE": -0.93}, {"member": "Cu in place of Si", "r²SCAN": -1.4, "PBEsol": -1.19, "RPBE": -1.03}, {"member": "As in place of Si", "r²SCAN": -0.12, "PBEsol": -0.07, "RPBE": -0.11}, {"member": "Sb in place of Si", "r²SCAN": -0.63, "PBEsol": -0.5, "RPBE": -0.53}], "agreement": {"margin": 0.05, "all methods": {"on_each_member's_sign": {"agree": 9, "disagree": 0}, "on_each_pair's_order": {"agree": 31, "disagree": 1, "too_close_to_tell": 4}}, "PBEsol against r²SCAN": {"on_each_member's_sign": {"agree": 9, "disagree": 0}, "on_each_pair's_order": {"agree": 32, "disagree": 1, "too_close_to_tell": 3}, "mean_difference": 0.15, "mean_absolute_difference_as_percent_of_the_mean_size": 18.9, "mean_absolute_difference_in_changes_between_members_as_percent_of_their_mean_size": 16.9}, "RPBE against r²SCAN": {"on_each_member's_sign": {"agree": 9, "disagree": 0}, "on_each_pair's_order": {"agree": 34, "disagree": 0, "too_close_to_tell": 2}, "mean_difference": 0.132, "mean_absolute_difference_as_percent_of_the_mean_size": 16.4, "mean_absolute_difference_in_changes_between_members_as_percent_of_their_mean_size": 23.9}}}]}